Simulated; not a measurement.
{"formula": "ScZrAl4", "space_group": "F-43m", "property": "optical response and colour of a metal", "method": {"name": "r²SCAN", "program": "dft", "known_error": "In our tests on 21 metals, its reflectance near 633 nm missed the measured one by 4 percentage points in the median, but by 19 to 28 in copper, TiN and AuAl₂, and in an earlier test by 38 in VN."}, "notes": ["The spectrum is that of independent particles, without local fields or spin–orbit coupling. The free electrons' damping isn't calculated, but taken as 0.1 eV. The transitions between bands are smeared by 0.1 eV, and their lifetimes, which would smooth peaks and dips, are left out.", "A reflectance is a flat surface's at normal incidence, and the colour is that of its mirror reflection in daylight. They and ε are means over polarisations. The film is free-standing and has that mean ε, and the sunlight is AM1.5G. The sphere is far smaller than the wavelength, and a value for a range is a mean over photon energy.", "The lowest plasmon is taken as the first energy at which ε₁ rises through zero with an ε₂ under 2, or under 5 if that zero is sharp. The strongest peak of energy loss can lie far higher. Over 8 eV ε₁ often grazes zero, so the plasmon can be many eV wide, and another zero could have counted. Its energy hasn't been tested against measurement."], "structure": {"cell": {"a": 7.523}, "sites": [["Sc", "4a", 0, 0, 0], ["Zr", "4c", 0.25, 0.25, 0.25], ["Al", "16e", 0.6249, 0.6249, 0.6249]], "relaxed_in": "r²SCAN", "starting_structure": "a calculated one from the Alexandria database"}, "values": {"unscreened_plasma_energy_of_free_electrons_eV": 2.82, "lowest_plasmon_eV": 15.78, "interband_onset_eV": null, "reflectance_percent": {"450 nm": 58, "550 nm": 62, "633 nm": 62, "650 nm": 61}, "permittivity_at_633_nm": {"ε1": 3.6, "ε2": 37}, "interband_ε2": {"0.5 eV": 38, "0.75 eV": 29, "1 eV": 32, "1.25 eV": 34, "1.5 eV": 36, "2 eV": 37, "3 eV": 15, "5 eV": 9.4}, "colour_CIELAB": {"L*": 83, "a*": 0, "b*": 4, "C*": 4}, "sunlight_absorbed_by_an_opaque_piece_percent": 41, "daylight_through_a_10_nm_film_percent": 14, "absorption_of_a_small_sphere_in_water_um2_per_um3": {"400 to 700 nm": 12, "700 to 1350 nm": 3.0}, "mean_interband_ε2_from_800_to_2500_nm": 32}, "ground_state": {"method": "r²SCAN", "program": "dft", "energy_above_hull_meV_per_atom": 2, "magnetic_order": "none"}, "notes_on_the_results": {"notes": ["The mean ε₁ first rises through zero at 0.40 eV, but with an ε₂ of 57 that is too damped to count as a plasmon. The lowest zero that is sharp, or has little loss, is the plasmon at 15.78 eV.", "Up to 8 eV, the mean ε₂ of the transitions between bands has a local peak of 39 at 1.6 eV. It is already over 1 at 0.3 eV, the lowest energy that is looked at, so no onset is given. A clear window, in which it stays under 1 just above the plasmon, is looked for only where the plasmon lies under 5 eV.", "Between 0.5 and 5 eV, a small sphere of it in water absorbs with its most prominent peak at 4.96 eV, where its cross-section for each volume is 58 μm² per μm³ and ε is −4.2 + 9.1i. The sphere's plasmon needs ε₁ near −3.5 and a small ε₂."]}, "run_times": {"this_property": ["r²SCAN single point with independent-particle optics (6 atoms, 8×8×8 k-mesh, 60 bands, k·p interpolation between the k-points): 24 s on 4 vCPUs (AMD EPYC)."]}}